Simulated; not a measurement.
{"formula": "Ba6RhAs2I3", "space_group": "C2/m", "property": "refractive index and optical absorption", "method": {"name": "r²SCAN+rVV10 by independent particles, moved to HSE06's gap, without excitons, local fields, phonons or spin–orbit coupling", "program": "dft", "known_error": "In our tests on 54 crystals with direct gaps over 1.2 eV, it missed the refractive index measured below the gap by 3% on average, while Abbe numbers were about a quarter too high, and absorption near the edge was often only half the measured."}, "notes": ["If p, d or f levels of I form a band edge, spin–orbit coupling mixes them, which can brighten a weak or forbidden transition, though not one that parity forbids.", "The onsets share the error of HSE06's gap. In our tests on 13 compounds of Ru, Rh or Os without moments, to which it gave under 2.3 eV, HSE06's gap was always wider than the measured one, by 0.35 eV on average.", "Coordinates of k are in the reciprocal axes of the conventional cell.", "The remaining notes are on the crystal's structure and ground state.", "In our tests on compounds of Rh, Ir, Pd, Pt or Au with oxygen or a halogen, the gap in r²SCAN+rVV10 was typically 30 to 50% narrower than HSE06's, which may itself be too wide."], "structure": {"cell": {"a": 8.16, "b": 14.13, "c": 8.7, "beta": 108.23}, "sites": [["Ba", "4i", 0.2534, 0, 0.799], ["Ba", "8j", 0.227, 0.1602, 0.2002], ["Rh", "2a", 0, 0, 0], ["As", "4g", 0, 0.3336, 0], ["I", "2d", 0, 0.5, 0.5], ["I", "4h", 0, 0.1696, 0.5]], "relaxed_in": "r²SCAN+rVV10", "starting_structure": "a calculated one from the Alexandria database"}, "values": {"refractive_index_at_long_wavelengths": 2.64, "electronic_permittivity": 6.95, "refractive_index_at_589_nm": 3.62, "refractive_index_at_589_nm_by_polarisation": {"perpendicular to the ab plane": 3.34, "along a": 3.74, "along b": 3.76}, "birefringence_at_long_wavelengths": 0.093, "birefringence_at_589_nm": 0.428, "abbe_number": null, "onset_of_direct_absorption_at_1_per_μm_eV": 2.01, "onset_above_band_gap_eV": 0.06, "onset_of_direct_absorption_at_10_per_μm_eV": 2.22, "direct_absorption_at_589_nm_per_μm": 4.1, "efficiency_of_an_ideal_solar_cell_0.5_μm_thick_by_direct_absorption_percent": 22.1}, "ground_state": {"method": "r²SCAN+rVV10", "program": "dft", "energy_above_hull_meV_per_atom": 0, "magnetic_order": "none"}, "notes_on_the_results": {"notes": ["Every transition is moved up by 0.20 eV, which makes the least direct gap 1.97 eV, as in HSE06. That is also its band gap, to within 0.02 eV.", "The transition across r²SCAN+rVV10's least direct gap, at the zone-boundary point k = (0, 1, 0.5), is weak: its Kane energy 2|p|²/m is 0.06 eV, as a mean over polarisations. That is summed over the 2 transitions within about 0.03 eV of the lowest. The first transition at that point whose mean Kane energy is 1 eV or more lies 0.44 eV higher.", "The polarisations' onsets lie close together: their spread, from where one reaches 1 per μm to where all do, is 0.04 eV.", "Up to 9 eV, the mean ε₂, smoothed by 0.1 eV, has peaks of 12 at 2.5 eV and 5.6 at 4.8 eV.", "Light of 589 nm lies above the direct gap, so the index there is the real part of a complex one, which we haven't tested and which can change fast with the wavelength. The mean index doesn't rise from 656 nm to 486, where it is 3.22 and 3.02, so it has no Abbe number.", "Sunlight (AM1.5G) offers 15.7 mA/cm² above the band gap of 1.95 eV, of which a film 500 nm thick on a mirror, with no reflection at its front, absorbs 14.6. With only the radiative loss of a perfect absorber with that gap, a film's efficiency would be 22.1%."]}, "run_times": {"this_property": ["HSE06 single point with band energies (12 atoms, 3×3×3 k-mesh, bands at 9 k-points): 21 s on 16 vCPUs (AMD EPYC).", "r²SCAN+rVV10 single point with independent-particle optics (12 atoms, 32 k-points, 16-point k-mesh for the optics, 194 bands, k·p interpolation between the k-points): 2.6 min on 4 vCPUs (Intel Xeon).", "r²SCAN+rVV10 single point with independent-particle optics (12 atoms, 32 k-points, 1 k-point for the optics, 62 empty bands): 68 s on 4 vCPUs (Intel Xeon).", "Together these used 20 vCPU-minutes."]}}